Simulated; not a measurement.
{"formula": "MgCuAu4", "space_group": "C2/m", "property": "optical response and colour of a metal", "method": {"name": "r²SCAN", "program": "dft", "known_error": "In our tests on 21 metals, its reflectance near 633 nm missed the measured one by 4 percentage points in the median, but by 19 to 28 in copper, TiN and AuAl₂, and in an earlier test by 38 in VN."}, "notes": ["The spectrum is that of independent particles, without local fields or spin–orbit coupling. The free electrons' damping isn't calculated, but taken as 0.1 eV. The transitions between bands are smeared by 0.1 eV, and their lifetimes, which would smooth peaks and dips, are left out.", "A reflectance is a flat surface's at normal incidence, and the colour is that of its mirror reflection in daylight. They and ε are means over polarisations. The film is free-standing and has that mean ε, and the sunlight is AM1.5G. The sphere is far smaller than the wavelength, and a value for a range is a mean over photon energy.", "r²SCAN puts the filled d bands of Au too high, so any transitions from them begin too low, in a true metal by some tenths of an eV.", "The lowest plasmon is taken as the first energy at which ε₁ rises through zero with an ε₂ under 2, or under 5 if that zero is sharp."], "structure": {"cell": {"a": 9.502, "b": 3.661, "c": 5.985, "beta": 108.39}, "sites": [["Mg", "2a", 0, 0, 0], ["Cu", "2c", 0, 0, 0.5], ["Au", "4i", 0.3367, 0, 0.1761], ["Au", "4i", 0.3473, 0, 0.6646]], "relaxed_in": "r²SCAN", "starting_structure": "a calculated one from the Alexandria database"}, "values": {"unscreened_plasma_energy_of_free_electrons_eV": 7.49, "least_unscreened_plasma_energy_over_polarisations_eV": 6.75, "polarisation_of_plasmon_and_onset": "in the direction in which the crystal conducts best", "lowest_plasmon_eV": null, "interband_onset_eV": null, "reflectance_percent": {"450 nm": 54, "550 nm": 69, "633 nm": 79, "650 nm": 80}, "permittivity_at_633_nm": {"ε1": -14, "ε2": 8.1}, "interband_ε2": {"0.5 eV": 78, "0.75 eV": 31, "1 eV": 19, "1.25 eV": 18, "1.5 eV": 11, "2 eV": 7.2, "3 eV": 6.9, "5 eV": 4.9}, "plasmonic_quality_−ε1/ε2_at_633_nm": 1.7, "colour_CIELAB": {"L*": 87, "a*": 2, "b*": 13, "C*": 13}, "sunlight_absorbed_by_an_opaque_piece_percent": 23, "daylight_through_a_10_nm_film_percent": 41, "width_of_hyperbolic_range_eV": 0.0, "absorption_of_a_small_sphere_in_water_um2_per_um3": {"400 to 700 nm": 28, "700 to 1350 nm": 2.2}, "mean_interband_ε2_from_800_to_2500_nm": 26}, "ground_state": {"method": "r²SCAN", "program": "dft", "energy_above_hull_meV_per_atom": 39, "magnetic_order": "none"}, "notes_on_the_results": {"notes": ["The free electrons' plasma energy is 7.49 eV (8.2 at 8° from a, 7.5 nearly perpendicular to the ab plane and 6.8 along b). The plasmon is given for light polarised in the direction in which the crystal conducts best. That polarisation's ε₁ first rises through zero at 6.02 eV, but with an ε₂ of 3.9 that is too damped to count as a plasmon. With such a loss a zero counts only if its width is under a fifth of its energy, and this one's width is more than that energy. That polarisation has no plasmon up to 22 eV.", "For light polarised in the direction in which the crystal conducts best, the ε₂ of the transitions between bands is already over 1 at 0.3 eV, the lowest energy that is looked at, so no onset is given.", "At 633 nm, by axis, ε is −17 + 7.5i along c, −13 + 12i along b and −12 + 5.1i perpendicular to the bc plane. Depending on the polarisation, the reflectance runs from 72 to 83%, a contrast of 11 points.", "The absorption of a small sphere of it in water has no strong, clear peak between 0.5 and 5 eV, but rises to 86 μm² per μm³ by 5 eV. The sphere's plasmon needs ε₁ near −3.5 and a small ε₂.", "From 6.76 eV to 7.96 eV, ε₁ is negative for one polarisation and positive for another, and that is the widest of several such stretches. But to count as hyperbolic it has to be larger in size than ε₂ in both, and no such range is 0.05 eV wide. Within that stretch it comes nearest at 7.52 eV, where ε is −0.14 + 3.6i perpendicular to the bc plane and 0.21 + 3.5i along b."]}, "run_times": {"this_property": ["r²SCAN single point with independent-particle optics (6 atoms, 576 k-points, 85 bands, k·p interpolation between the k-points): 87 s on 4 vCPUs (AMD EPYC)."]}}